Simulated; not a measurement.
{"formula": "SrGa2O4", "space_group": "P2_1", "property": "electronic permittivity and Born charges", "method": {"name": "HSE06 perturbation theory, with the ions held, on the structure from r²SCAN", "program": "dft", "known_error": "In our tests of HSE06 on 19 crystals without moments, the electronic permittivity was typically 2% from the measured one, and at worst 35% too low."}, "notes": ["The indices and the reflectance, at normal incidence, hold well below the gap and above the vibrations, and the polarisability is by Clausius and Mossotti's relation. A single permittivity is a mean over directions, and the single index and the reflectance follow from the mean electronic permittivity. The principal indices are listed lowest first, and the birefringence is their spread.", "Tensors have x along a and y in the plane of a and b, and a Born tensor is that of the atom at its site's listed position, with a row for each direction of the field. An element's sites are numbered in the structure's order.", "The structure's stability wasn't tested in HSE06.", "The remaining notes are on the crystal's structure and ground state.", "The gap in r²SCAN is typically 20 to 30% too narrow, by our tests."], "caution": "The crystal's structure or ground state is in some doubt; see the notes after the results.", "values": {"electronic_permittivity": 3.02, "refractive_index": 1.74, "principal_refractive_indices": [1.724, 1.743, 1.75], "birefringence": 0.025, "reflectance_below_the_gap": 0.073, "electronic_polarisability_Å3_per_formula_unit": 9.74, "electronic_permittivity_tensor": [[3.06, 0, 0.02], [0, 3.04, 0], [0.02, 0, 2.98]], "born_charges_e": [{"site": "Sr1", "mean": 2.47, "tensor": [[2.41, -0.04, 0.08], [-0.09, 2.39, 0.05], [0.02, 0.11, 2.6]]}, {"site": "Sr2", "mean": 2.49, "tensor": [[2.5, -0.09, 0.11], [0, 2.45, 0.06], [0.16, 0.04, 2.54]]}, {"site": "Ga1", "mean": 2.67, "tensor": [[2.66, 0.17, 0.09], [-0.19, 2.79, -0.2], [-0.13, 0.09, 2.55]]}, {"site": "Ga2", "mean": 2.68, "tensor": [[2.82, -0.15, -0.19], [0.11, 2.63, 0.08], [0.13, -0.16, 2.6]]}, {"site": "Ga3", "mean": 2.7, "tensor": [[2.61, -0.15, 0.1], [0.14, 2.78, 0.24], [-0.15, -0.12, 2.7]]}, {"site": "Ga4", "mean": 2.68, "tensor": [[2.86, 0.2, -0.07], [-0.17, 2.62, 0.02], [0.08, 0.25, 2.57]]}, {"site": "O1", "mean": -1.95, "tensor": [[-2.2, 0.28, 0.09], [0.3, -1.89, -0.37], [0.21, -0.44, -1.76]]}, {"site": "O2", "mean": -1.99, "tensor": [[-1.87, 0.06, -0.14], [0.03, -2.38, 0.3], [-0.18, 0.38, -1.72]]}, {"site": "O3", "mean": -1.97, "tensor": [[-1.48, -0.12, 0.12], [-0.12, -1.79, 0.09], [0.07, 0.05, -2.63]]}, {"site": "O4", "mean": -1.94, "tensor": [[-2.01, -0.29, -0.4], [-0.32, -1.97, 0], [-0.42, 0, -1.85]]}, {"site": "O5", "mean": -1.94, "tensor": [[-1.72, 0.21, -0.23], [0.22, -2.38, -0.39], [-0.23, -0.45, -1.72]]}, {"site": "O6", "mean": -1.96, "tensor": [[-1.86, -0.19, 0.2], [-0.19, -1.41, 0.07], [0.2, 0, -2.61]]}, {"site": "O7", "mean": -1.97, "tensor": [[-2.36, -0.29, 0.45], [-0.28, -1.85, 0.21], [0.5, 0.26, -1.69]]}, {"site": "O8", "mean": -1.97, "tensor": [[-2.36, 0.23, -0.2], [0.21, -1.98, 0.18], [-0.26, 0.2, -1.58]]}]}, "structure": {"cell": {"a": 5.316, "b": 8.984, "c": 8.496, "beta": 93.77}, "sites": [["Sr", "2a", 0.1964, 0, 0.0361], ["Sr", "2a", 0.2459, 0.008, 0.49], ["Ga", "2a", 0.1927, 0.6756, 0.3242], ["Ga", "2a", 0.2239, 0.6726, 0.7159], ["Ga", "2a", 0.2694, 0.3449, 0.2024], ["Ga", "2a", 0.2942, 0.333, 0.8094], ["O", "2a", 0.0627, 0.7931, 0.852], ["O", "2a", 0.0894, 0.4841, 0.7298], ["O", "2a", 0.0961, 0.7361, 0.5201], ["O", "2a", 0.1165, 0.1568, 0.7898], ["O", "2a", 0.3419, 0.4925, 0.3469], ["O", "2a", 0.3694, 0.4075, 0.0103], ["O", "2a", 0.3944, 0.8293, 0.2699], ["O", "2a", 0.4293, 0.1685, 0.2643]], "relaxed_in": "r²SCAN", "starting_structure": "a guess, made by putting other elements into another crystal's structure, and relaxing or resizing it with learned potentials"}, "ground_state": {"method": "r²SCAN", "program": "dft", "energy_above_hull_meV_per_atom": 7, "magnetic_order": "none"}, "notes_on_the_results": {"notes": ["The remaining notes are on the crystal's structure and ground state.", "The crystal lies 7 meV per atom above another structure of this formula, one from the Materials Project in space group P2_1/c."]}, "run_times": {"this_property": ["HSE06 single point (28 atoms, 12 k-points): 51 s on 16 vCPUs (Intel Xeon).", "HSE06 DFPT permittivity and Born charges with their ground state (28 atoms, 12 k-points, further k-points of its own for the field's response): 6.6 min on 16 vCPUs (Intel Xeon).", "Together these used 2.0 vCPU-hours."]}}